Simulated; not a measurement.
{"material": "amorphous Ti₆₅Hf₂₅Y₁₀ oxide", "family": "amorphous high-κ oxides", "design": {"base": "Ti", "second": "Hf", "second_percent": 25, "third": "Y", "third_percent": 10, "fourth": null, "fourth_percent": 0, "nitrogen": 0}, "nominal_atomic_percent": {"Hf": 8.47, "O": 66.1, "Ti": 22.03, "Y": 3.39}, "method": "One cell of this glass, which learned potentials quenched from the melt and DFT then relaxed. One cell's values scatter about the glass's. Springs kept the hot anions from pairing. So fast a quench leaves more disorder than a real glass has, and the composition may really crystallise or unmix. VASP then calculated the cells in r²SCAN+rVV10 at one k-point, without spin. A learned potential proposes how the ions follow a strain or a field, and directions in which it slides are pinned. That can leave one cell's modulus a fifth too high. The moduli are Voigt's averages, an upper bound. Neighbours are counted within 1.32 times the cation's usual distance to its three nearest anions, and their means are over the cations. The mean bond length averages each kind of bond's median. The formation energy is from the elements' crystals and molecules, with no correction. The electrons' responses are plain r²SCAN's. The spectrum is of independent electrons on a finer mesh, with the empty bands raised by HSE06's shift. Tauc's line is fitted where α is 30,000 to 200,000 per cm, and no gap is given where it ends well below the cells' lowest transitions. The index is at 633 nm, from ε∞ in a finite field, with that spectrum's dispersion.", "check_against_measurements": {"summary": "Against measurements on dense films and bulk glasses of oxides and oxynitrides, this method's mean error, and its root-mean-square error in a change, were: density 1% low and 5% (45 cases); Young's modulus 18% low and 21% (29 cases); index 1% high and 3% (34 cases); dielectric constant κ 3% low and 37% (76 cases); Tauc gap 13% low and 23% (31 cases, and 1 with no value). Over amorphous materials of all sorts, they were 1% high and 2% for 50 bond lengths, and 1% high and 13% for 53 coordination numbers. No formation energy or thermal conductivity was compared.", "properties": {"density": {"bar": "met", "least_change_taken_as_resolved": "12%"}, "Young's modulus": {"bar": "missed, with an error in a change of 21% (23% among films), against a bar of 11% and 64% for predicting no change", "least_change_taken_as_resolved": "26%"}, "refractive index": {"bar": "missed, with an error in a change of 4.1% among films, against a bar of 3.5% and 19% for predicting no change", "least_change_taken_as_resolved": "7%"}, "dielectric constant κ": {"bar": "missed, with an error in a change of 37% (45% among films), against a bar of 15% and 90% for predicting no change", "least_change_taken_as_resolved": "57%"}, "Tauc gap": {"bar": "missed, with an error in a change of 23%, against a bar of 9% and 39% for predicting no change", "least_change_taken_as_resolved": "26%"}, "mean bond length": {"bar": "missed, with an error in a change of 2.7% among films, against a bar of 2% and 22% for predicting no change", "least_change_taken_as_resolved": "4%"}, "mean coordination number": {"bar": "missed, with an error in a change of 13% (15% among films), against a bar of 10% and 69% for predicting no change", "least_change_taken_as_resolved": "17%"}}}, "atoms_in_the_cell": {"Hf": 8, "O": 66, "Ti": 22, "Y": 4}, "density_g_per_cm3": 5.538, "youngs_modulus_gpa": 131.361, "mean_coordination": 6.029, "mean_bond_length_angstrom": 2.034, "formation_energy_ev_per_atom": -3.489, "bulk_modulus_gpa": 119.602, "shear_modulus_gpa": 49.873, "failures": [], "structure_from_the_learned_potential": {"cubic_cell_side_angstrom": 10.533, "positions_angstrom": {"Hf": [[6.052, 2.709, 7.891], [5.635, 10.006, 10.068], [6.363, 2.501, 0.733], [4.699, 9.811, 2.646], [4.272, 7.248, 0.58], [7.077, 8.34, 4.795], [0.188, 6.836, 0.837], [10.137, 2.008, 7.97]], "O": [[4.91, 6.606, 7.105], [8.996, 8.313, 3.866], [0.3, 6.439, 8.87], [4.363, 0.53, 4.341], [3.969, 3.045, 4.311], [0.216, 6.059, 2.809], [3.809, 5.719, 9.835], [0.46, 8.705, 7.368], [9.743, 4.167, 4.544], [6.454, 4.41, 4.117], [9.6, 0.153, 8.635], [7.011, 3.916, 6.506], [3.808, 9.662, 0.478], [1.619, 4.363, 4.581], [6.209, 6.272, 0.66], [5.788, 8.575, 1.284], [2.086, 3.153, 2.316], [5.737, 9.112, 6.378], [9.533, 1.366, 6.021], [9.171, 4.413, 9.679], [7.621, 6.355, 8.692], [10.289, 6.765, 5.7], [0.966, 4.972, 0.488], [8.074, 2.058, 8.082], [8.751, 6.533, 0.796], [3.295, 8.251, 2.3], [8.411, 1.356, 0.551], [4.437, 5.627, 4.739], [2.237, 4.128, 8.74], [4.416, 10.189, 8.383], [6.735, 9.97, 3.567], [0.431, 0.114, 0.861], [1.868, 9.966, 9.442], [6.533, 1.068, 6.413], [8.255, 9.395, 1.21], [2.79, 0.301, 2.356], [7.018, 7.018, 3.208], [2.106, 5.402, 6.685], [0.22, 2.602, 9.788], [10.148, 8.472, 10.029], [0.665, 8.426, 2.136], [3.938, 5.796, 2.248], [10.031, 3.046, 2.187], [5.93, 1.428, 9.533], [3.231, 1.881, 9.914], [3.183, 9.545, 6.31], [2.106, 7.332, 4.64], [10.461, 3.98, 7.267], [7.265, 6.646, 5.937], [7.295, 9.637, 8.879], [2.727, 7.594, 7.875], [0.708, 9.399, 4.873], [4.955, 8.265, 4.123], [1.558, 1.549, 7.459], [4.174, 1.711, 7.109], [2.079, 7.673, 0.126], [6.234, 3.902, 9.559], [7.777, 3.883, 1.042], [5.875, 0.533, 1.376], [8.327, 9.277, 6.323], [4.798, 3.333, 1.659], [9.336, 0.692, 3.457], [1.534, 1.633, 4.603], [4.565, 4.219, 7.228], [5.098, 8.04, 9.356], [7.152, 2.071, 2.839]], "Ti": [[2.893, 0.843, 8.599], [3.436, 5.582, 7.994], [5.976, 5.347, 5.959], [2.829, 1.859, 3.356], [4.533, 8.344, 7.65], [1.824, 8.423, 6.134], [3.683, 7.033, 3.736], [9.49, 10.185, 10.511], [7.353, 7.508, 1.589], [0.454, 4.655, 9.14], [4.834, 0.24, 6.066], [0.522, 4.236, 3.086], [10.532, 0.562, 4.752], [9.357, 3.009, 0.541], [4.859, 4.337, 3.318], [7.456, 5.314, 10.077], [0.395, 5.085, 5.817], [1.248, 8.316, 8.981], [1.992, 9.574, 1.056], [7.776, 0.413, 2.424], [7.915, 0.105, 7.536], [0.094, 7.794, 3.823]], "Y": [[2.713, 3.189, 6.282], [2.97, 3.862, 0.343], [8.966, 7.465, 7.488], [7.983, 2.866, 4.716]]}}, "structure_relaxed_by_dft": {"cubic_cell_side_angstrom": 10.529, "positions_angstrom": {"Hf": [[6.043, 2.707, 7.891], [5.637, 9.997, 10.071], [6.369, 2.492, 0.732], [4.696, 9.812, 2.641], [4.259, 7.238, 0.573], [7.069, 8.331, 4.784], [0.193, 6.839, 0.848], [10.128, 2.014, 7.967]], "O": [[4.904, 6.608, 7.106], [8.98, 8.301, 3.871], [0.297, 6.447, 8.853], [4.378, 0.54, 4.332], [3.958, 3.053, 4.326], [0.208, 6.055, 2.812], [3.791, 5.712, 9.835], [0.471, 8.716, 7.365], [9.735, 4.157, 4.555], [6.445, 4.384, 4.137], [9.596, 0.148, 8.623], [7.009, 3.91, 6.515], [3.807, 9.68, 0.477], [1.612, 4.364, 4.588], [6.207, 6.265, 0.64], [5.772, 8.563, 1.289], [2.096, 3.17, 2.328], [5.738, 9.12, 6.374], [9.532, 1.371, 6.022], [9.178, 4.406, 9.659], [7.623, 6.337, 8.672], [10.283, 6.775, 5.704], [0.98, 4.983, 0.474], [8.072, 2.06, 8.077], [8.753, 6.529, 0.784], [3.287, 8.252, 2.287], [8.409, 1.353, 0.546], [4.438, 5.635, 4.737], [2.244, 4.119, 8.718], [4.428, 10.181, 8.375], [6.733, 9.97, 3.573], [0.423, 0.117, 0.857], [1.87, 9.96, 9.442], [6.539, 1.082, 6.405], [8.242, 9.39, 1.205], [2.78, 0.297, 2.369], [6.997, 7.006, 3.193], [2.106, 5.417, 6.678], [0.229, 2.614, 9.782], [10.147, 8.466, 10.029], [0.66, 8.426, 2.144], [3.955, 5.804, 2.239], [10.048, 3.033, 2.178], [5.952, 1.412, 9.524], [3.245, 1.875, 9.906], [3.188, 9.543, 6.299], [2.1, 7.338, 4.628], [10.478, 3.971, 7.261], [7.253, 6.646, 5.931], [7.312, 9.611, 8.895], [2.728, 7.594, 7.88], [0.7, 9.394, 4.876], [4.954, 8.267, 4.114], [1.555, 1.536, 7.46], [4.168, 1.709, 7.106], [2.076, 7.673, 0.13], [6.225, 3.895, 9.562], [7.788, 3.883, 1.033], [5.874, 0.529, 1.379], [8.317, 9.283, 6.318], [4.803, 3.327, 1.669], [9.332, 0.689, 3.46], [1.519, 1.645, 4.597], [4.565, 4.217, 7.223], [5.092, 8.038, 9.358], [7.165, 2.07, 2.822]], "Ti": [[2.898, 0.829, 8.594], [3.421, 5.58, 7.989], [5.966, 5.342, 5.967], [2.827, 1.87, 3.358], [4.536, 8.34, 7.645], [1.832, 8.418, 6.134], [3.684, 7.038, 3.719], [9.478, 10.175, 10.497], [7.341, 7.496, 1.576], [0.459, 4.666, 9.144], [4.843, 0.253, 6.06], [0.509, 4.233, 3.099], [10.527, 0.562, 4.757], [9.361, 2.998, 0.537], [4.856, 4.333, 3.325], [7.455, 5.304, 10.069], [0.382, 5.086, 5.816], [1.245, 8.309, 8.978], [1.998, 9.586, 1.06], [7.776, 0.401, 2.427], [7.906, 0.098, 7.543], [0.092, 7.795, 3.825]], "Y": [[2.688, 3.187, 6.303], [2.979, 3.85, 0.337], [8.957, 7.478, 7.489], [7.973, 2.839, 4.734]]}}, "run_times": ["melt and quench on the learned potential PET-MAD-S 1.6, 6 runs (98 to 103 atoms): 6,197 to 7,615 s each on 4 vCPUs (AMD EPYC).", "r²SCAN+rVV10 relaxation in VASP, 6 runs (98 to 103 atoms): 398 to 3,695 s each on 16 vCPUs (AMD EPYC).", "r²SCAN response to a field in VASP, 4 runs (98 to 103 atoms): 988 to 2,377 s each on 16 vCPUs (AMD EPYC, Intel Xeon).", "r²SCAN+rVV10 force constants in VASP, 4 runs (98 to 103 atoms): 814 to 1,060 s each on 16 vCPUs (AMD EPYC, Intel Xeon).", "r²SCAN+rVV10 elastic constants in VASP, 6 runs (98 to 103 atoms): 903 to 3,567 s each on 16 vCPUs (AMD EPYC, Intel Xeon).", "HSE06 levels in VASP, 4 runs (98 to 103 atoms): 226 to 320 s each on 16 vCPUs (AMD EPYC, Intel Xeon).", "r²SCAN optical spectrum in VASP, 4 runs (98 to 103 atoms): 550 to 1,227 s each on 16 vCPUs (AMD EPYC, Intel Xeon)."]}